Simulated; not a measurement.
{"formula": "Ti2CuGa2", "space_group": "P4/mbm", "property": "Bader charges", "method": {"name": "r²SCAN, with Bader's analysis of the density", "program": "our DFT code", "known_error": "In our tests on over 100 crystals, our DFT code's and VASP's mean charges of an element differed by 0.01 e in the median, and by about 0.3 e at most, in perchlorates, where our DFT code's match a calculation with all the electrons."}, "notes": ["A Bader charge is not an oxidation state: in a salt it's usually smaller, and in an alloy it also counts how the atoms share the space.", "Our own script averages the atoms' charges, and gives any maximum of the density on a bond between two like atoms of a non-metal or metalloid to those atoms.", "Electrons between the atoms, as in an electride, count as an atom's unless the density has a maximum there."], "values": {"mean_charges_e": {"Ti": 1.26, "Cu": -0.66, "Ga": -0.93}, "mean_basin_volumes_Å3": {"Ti": 11.7, "Cu": 16.7, "Ga": 18.1}}, "structure": {"cell": {"a": 6.211, "c": 3.958}, "sites": [["Ti", "4g", 0.1638, 0.6638, 0], ["Cu", "2b", 0, 0, 0.5], ["Ga", "4h", 0.3593, 0.8593, 0.5]], "relaxed_in": "r²SCAN", "starting_structure": "a calculated one from the Alexandria database"}, "ground_state": {"method": "r²SCAN", "program": "our DFT code", "energy_above_hull_meV_per_atom": 66, "magnetic_order": "none"}, "run_times": {"this_property": ["Our DFT code, r²SCAN single point with Bader charges (10 atoms, 576 k-points): 40 s on 4 vCPUs (AMD EPYC)."]}}